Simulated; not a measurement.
{"formula": "MgZn2BeO4", "space_group": "I-42m", "property": "Pockels effect", "method": {"name": "r²SCAN perturbation theory for χ⁽²⁾, the Raman tensors, the Born charges and the vibrations at Γ, in a clamped cell at 0 K and at low optical frequency", "program": "The DFT code, with our own scripts for combining those by Veithen, Gonze and Ghosez's formula", "known_error": "In our tests on ten bulk crystals with gaps over 1.5 eV in r²SCAN, a main entry was typically 16% from the measured one and 0.6 to 1.3 times it, but three or four times off against films of AlN and GaN, and other entries were rougher."}, "notes": ["r is in Voigt's notation, with x, y and z along a, b and c. Symmetry gives the entries that aren't listed, and all change sign in the inverted crystal.", "Each largest value is over all polarisations of the light and directions of the field. The field's sense, which isn't given, is the one that makes r positive, and its parts' signs follow that.", "A field E changes the refractive index n by −n³rE/2.", "r²SCAN can make the gap of an oxide of Zn far too narrow and the electrons' response too large, as in our tests it made ZnO's d₃₃ three times what Zu et al. (arXiv:2304.14532) measured.", "The remaining notes are on the crystal's structure and ground state.", "The gap in r²SCAN is typically 20 to 30% too narrow, by our tests."], "structure": {"cell": {"a": 4.387, "c": 8.591}, "sites": [["Mg", "2a", 0, 0, 0], ["Zn", "4d", 0, 0.5, 0.25], ["Be", "2b", 0, 0, 0.5], ["O", "8i", 0.2212, 0.2212, 0.3888]], "relaxed_in": "r²SCAN", "starting_structure": "a calculated one from the Alexandria database"}, "values": {"largest_r_pm_per_V": 1.82, "largest_n3r_pm_per_V": 11.9, "largest_n3r_over_the_permittivity_along_the_field_pm_per_V": 1.54, "of_the_largest_r": {"light_polarised": "at θ = 59° from z and φ = 45° from x", "field": "at θ = 47° from z and φ = 45° from x", "electrons_part_pm_per_V": 0.81, "ions_part_pm_per_V": 1.02, "clamped_permittivity_along_the_field": 7.78, "vibrations_that_give_most": [{"frequency_cm-1": 413, "part_pm_per_V": 0.35, "kinetic_energy": "67% on O, 18% on Mg and 12% on Zn"}, {"frequency_cm-1": 385, "part_pm_per_V": 0.34, "kinetic_energy": "63% on O and 27% on Zn"}, {"frequency_cm-1": 655, "part_pm_per_V": 0.23, "kinetic_energy": "86% on Be and 14% on O"}]}, "r_pm_per_V": {"r63": -1.7, "r41": -1.51}, "electrons_parts_pm_per_V": {"r63": -0.71, "r41": -0.7}, "ions_parts_pm_per_V": {"r63": -0.99, "r41": -0.8}, "refractive_indices_for_light_polarised": {"across c": 1.87, "along c": 1.874}}, "ground_state": {"method": "r²SCAN", "program": "dft", "energy_above_hull_meV_per_atom": 76, "magnetic_order": "none"}, "notes_on_the_results": {"notes": ["The electrons' response keeps r²SCAN's own gap, which is about 2.8 eV on its k-mesh, though a mesh can miss the band edges. The cell is clamped, as above its acoustic resonances, so the part that a piezoelectric strain adds is left out.", "The product n³r is largest for about the same light and field as r.", "The ratio of n³r to the clamped permittivity along the field is largest for about the same light and field as r."]}, "run_times": {"this_property": ["r²SCAN DFPT Raman tensors and χ⁽²⁾ with their ground state (8 atoms, 6×6×6 k-mesh, further k-points of its own for the field's response): 33 s on 16 vCPUs (AMD EPYC).", "r²SCAN DFPT Γ-point phonons, permittivity and Born charges with their ground state (8 atoms, 200 k-points, further k-points of its own for the field's response): 15 s on 16 vCPUs (AMD EPYC).", "Together these used 13 vCPU-minutes."]}}